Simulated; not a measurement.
{"formula": "CoIr", "space_group": "I4_1/amd", "property": "Mössbauer parameters", "of": {"nucleus": "193Ir"}, "method": {"name": "r²SCAN", "program": "dft", "known_error": "These runs use the DFT code's usual PAW data, as the ground state did."}, "notes": ["The hyperfine field rests on the calculated magnetic order, leaves out its orbital and dipolar parts, which can be as large, and isn't given as a value. It has hardly been tested at this nucleus, and may be several times off.", "Spin–orbit coupling is left out, which can move the gradients at and beside Ir. In our tests it moved some heavy elements' by next to nothing, and Bi's in Bi₂Se₃ by over half.", "The gradients are those of the magnetic state, whose order, uneven filling of the orbitals or slight distortion can give a site a gradient or an asymmetry that the structure's symmetry forbids.", "The remaining notes are on the crystal's structure and ground state.", "r²SCAN puts the magnetic metals Cr, Fe and Co too low in energy beside many of their compounds, so one that has been made can seem unstable, most of all where that element is among its competing phases.", "A non-collinear magnetic order, of which none was calculated, may be lower.", "r²SCAN can give a metal moments that are too large, or that the real one lacks, and can choose the wrong order."], "caution": "The crystal's structure or ground state is in some doubt; see the notes after the results.", "values": {"sites": {"Ir": {"isomer_shift_mm_per_s": 0.75, "quadrupole_splitting_mm_per_s": -0.38, "Vzz_1e21_V_per_m2": -2.48, "asymmetry": 0, "Vzz_axis": "along c", "contact_hyperfine_field_T": null}}}, "structure": {"origin_choice": 2, "cell": {"a": 3.7, "c": 7.379}, "sites": [["Co", "4a", 0, 0.75, 0.125], ["Ir", "4b", 0, 0.25, 0.375]], "relaxed_in": "r²SCAN", "starting_structure": "a calculated one from the Alexandria database"}, "ground_state": {"method": "r²SCAN", "program": "dft", "energy_above_hull_meV_per_atom": 60, "magnetic_order": "ferromagnetic"}, "notes_on_the_results": {"notes": ["The parameters are for atoms at rest. Velocities are for the γ ray of 73 keV. The splitting has the sign of eQVzz, for the ground level's tabulated quadrupole moment Q of +751 mb (Stone, IAEA, INDC(NDS)-0833, 2021).", "At Ir the calculation gives a contact hyperfine field of −76.9 T, counted as positive along the crystal's net spin moment.", "By Löwdin's projections in the DFT code, Ir's d orbitals hold 7.97 electrons, and dxy + dx²−y² − (dxz + dyz)/2 − dz² is +0.07, with z along the axis of Vzz. These counts move charge from anions to cations, so they compare only between sites with like neighbours, and to about 0.03 electron. A positive imbalance makes Vzz more positive, but uneven p orbitals, which aren't counted, often outweigh it.", "The isomer shift is against Ir metal, from the density at the nucleus by a straight line that is fitted to the measured shifts of 7 sites. So few sites make the known error itself unsure, and five of them are complex ions, which we calculated in salts of our own choice.", "The remaining notes are on the crystal's structure and ground state.", "Another structure of this formula, one from the Materials Project in space group P-6m2, lies 49 meV per atom below the crystal."]}, "run_times": {"this_property": ["r²SCAN single point with electric field gradients (4 atoms, 21,296 k-points, spin-polarised): 2.1 min on 16 vCPUs (Intel Xeon).", "r²SCAN single point with electric field gradients on a coarser k-mesh as a check (4 atoms, 8,192 k-points, spin-polarised): 85 s on 4 vCPUs (Intel Xeon).", "r²SCAN single point (4 atoms, 4,800 k-points, spin-polarised): 1.7 min on 4 vCPUs (AMD EPYC).", "Together these used 46 vCPU-minutes."]}}